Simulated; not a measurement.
{"formula": "Pb2OF2", "space_group": "P4_2/nmc", "property": "Seebeck coefficient against doping and temperature", "of": {"carriers": "electrons"}, "method": {"name": "Boltzmann equation at a constant relaxation time, on HSE06's bands with spin–orbit coupling, as our own script fitted them to its levels and r²SCAN's", "program": "The DFT code and BoltzTraP2 26.3.1", "known_error": "In our only tests with gaps over 1 eV in r²SCAN, on three oxides and TiCoSb, whose gaps reach 2.2 eV, it fell short of all 14 measured coefficients, typically by a third. Our checks add no k-points between the lines that a note describes, so a value can occasionally be off by several times what they show, above all where many bands cross near an edge, as in a supercell."}, "notes": ["Each mass is that of one parabolic band with as many electrons and the same conductivity or Seebeck coefficient.", "The values without an axis are for grains of all orientations side by side.", "While one sign of carrier conducts, the coefficient depends on how the relaxation time changes with energy, and not on its length. The second set of values has scattering in proportion to the density of states, which in doped crystals missed measurements by more, nearly always falling short, and sometimes had the wrong sign.", "The highest power factor is sought among the dopings of 10¹⁷ to 10²¹ per cm³ that give the coefficient the carriers' own sign, and leave the Fermi level within 0.5 eV of the gap.", "Doping only moves the Fermi level in the static crystal's bands, which is crude at 10²¹ per cm³. Phonon drag and polarons are left out, and whether the crystal can be so doped or so heated isn't calculated.", "The remaining notes are on the crystal's structure and ground state.", "The gap in r²SCAN is typically 20 to 30% too narrow, by our tests.", "With spin–orbit coupling a gap in r²SCAN is usually too narrow, so it needn't be nearer the real one than the gap without."], "caution": "Some of these results are doubtful; see the notes after them.", "values": {"net_doping_per_cm3": [1e+18, 1e+19, 1e+20, 1e+21], "seebeck_coefficient_microvolt_per_K": {"300 K": [-420, -229, -79, null], "600 K": [-513, -317, -140, -37], "900 K": [-569, -372, -186, -55]}, "seebeck_coefficient_with_scattering_by_density_of_states_microvolt_per_K": {"300 K": [-373, -184, -48, null], "600 K": [-461, -266, -95, 1], "900 K": [-512, -315, -132, -3]}, "seebeck_coefficient_by_axis_microvolt_per_K": {"a": {"300 K": [-421, -229, -79, null], "600 K": [-514, -318, -142, -36], "900 K": [-570, -373, -186, -53]}, "c": {"300 K": [-418, -226, -76, null], "600 K": [-509, -313, -136, -40], "900 K": [-564, -368, -182, -66]}}, "conductivity_over_relaxation_time_1e18_per_ohm_m_s": {"300 K": [0.05, 0.49, 4.6, null], "600 K": [0.047, 0.47, 4.5, 32], "900 K": [0.044, 0.44, 4.2, 30]}, "conductivity_over_relaxation_time_by_axis_1e18_per_ohm_m_s": {"a": {"300 K": [0.059, 0.59, 5.6, null], "600 K": [0.056, 0.56, 5.4, 39], "900 K": [0.053, 0.53, 5.1, 37]}, "c": {"300 K": [0.031, 0.31, 2.8, null], "600 K": [0.029, 0.28, 2.6, 18], "900 K": [0.026, 0.26, 2.5, 18]}}, "fermi_level_above_the_conduction_band_bottom_eV": {"300 K": [-0.06, 0.01, 0.13, null], "600 K": [-0.18, -0.06, 0.11, 0.5], "900 K": [-0.32, -0.14, 0.08, 0.48]}, "conductivity_mass_in_electron_masses": {"300 K": [0.56, 0.57, 0.61, null], "600 K": [0.6, 0.6, 0.63, 0.89], "900 K": [0.64, 0.64, 0.67, 0.93]}, "seebeck_mass_in_electron_masses": {"300 K": [0.57, 0.57, 0.59, null], "600 K": [0.58, 0.58, 0.6, 0.61], "900 K": [0.6, 0.6, 0.61, 0.62]}, "highest_power_factor_over_relaxation_time_1e10_W_per_m_K2_s": {"300 K": 3.2, "600 K": 8.8, "900 K": 15}, "doping_at_that_power_factor_per_cm3": {"300 K": 4e+19, "600 K": 1e+20, "900 K": 2e+20}, "seebeck_coefficient_at_that_power_factor_microvolt_per_K": {"300 K": -129, "600 K": -136, "900 K": -143}, "gap_of_these_bands_eV": 3.71}, "structure": {"origin_choice": 2, "cell": {"a": 8.199, "c": 5.726}, "sites": [["Pb", "8g", 0.25, 0.0263, 0.0575], ["O", "4d", 0.25, 0.25, 0.3362], ["F", "8f", 0.5387, 0.4613, 0.25]], "relaxed_in": "r²SCAN", "starting_structure": "a measured one from the Crystallography Open Database"}, "ground_state": {"method": "r²SCAN", "program": "dft", "energy_above_hull_meV_per_atom": 0, "magnetic_order": "none"}, "notes_on_the_results": {"notes": ["The bands are r²SCAN's, corrected by a fit to HSE06's own levels at 35 k-points. Near the edges the fit misses a point that is left out of it by about 4 meV, on average.", "The bands have a gap of 3.71 eV.", "Within 0.3 eV of their bottom, the conduction bands have minima at Γ (one valley).", "The sums count the calculated bands' states within 1.2 eV of the band edges, with BoltzTraP2's limit on the Fermi function's argument (fd._FD_XMAX) set to 60. For the second set, our script finds the mean squared velocity at each energy in bins of 0.005 meV, on up to eight randomly shifted k-meshes.", "BoltzTraP2 interpolated the bands from 354 k-points that symmetry leaves distinct, and misses further points near the edges by about 2 meV. The crystal's lattice planes lie up to 8.2 Å apart, so each k-point near a band edge was put on a line of 20 across the zone, at right angles to those planes. As a check, the sums were repeated with lines of half as many, with other random shifts. That changes the given tables of Seebeck coefficients and conductivities by 4% or less, with a coefficient's size taken as at least 86 μV/K and at most 500.", "A null Seebeck coefficient at one doping is where the Fermi level would lie over 0.5 eV beyond the gap, which wasn't calculated.", "The remaining notes are on the crystal's structure and ground state.", "Learned potentials relaxed some other structures of this formula and put them higher, and DFT didn't calculate them, so one may still be lower."]}, "run_times": {"this_property": ["r²SCAN+SOC single point with band energies, 5 runs (20 atoms, 24 k-points): from 16 s (bands at 5 k-points) to 43 s (bands at 48 k-points) on 16 vCPUs (Intel Xeon), summing to 2.6 min.", "Gaussian-process model of a hybrid's correction to the bands, 3 runs: 1 s each on 4 vCPUs (Intel Xeon), summing to 3 s.", "HSE06+SOC single point with band energies, 3 runs (20 atoms, 8 k-points, light settings): from 1.9 min (bands at 9 k-points) to 6.3 min (bands at 12 k-points) on 32 vCPUs (Intel Xeon), summing to 10 min.", "r²SCAN+SOC single point with band energies, 4 runs (20 atoms, 24 k-points): from 2.2 min to 3.9 min (both of those: bands at 66 k-points) on 16 vCPUs (Intel Xeon), summing to 12 min.", "BoltzTraP2, band interpolation and Boltzmann transport, 2 runs (20 atoms, 12 bands): 12 s (154 irreducible k-points) and 14 s (354 irreducible k-points) on 4 vCPUs (AMD EPYC).", "BoltzTraP2, band interpolation and search for valleys (20 atoms, 12 bands, 95 irreducible k-points): 2 s on 4 vCPUs (AMD EPYC).", "Together these used 9.5 vCPU-hours."]}}